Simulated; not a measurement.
{"formula": "Pd4Te", "space_group": "P-42_1c", "property": "Bader charges", "method": {"name": "r²SCAN, with Bader's analysis of the density", "program": "our DFT code", "known_error": "In our tests on over 100 crystals, our DFT code's and VASP's mean charges of an element differed by 0.01 e in the median, and by about 0.3 e at most, in perchlorates, where our DFT code's match a calculation with all the electrons."}, "notes": ["A Bader charge is not an oxidation state: in a salt it's usually smaller, and in an alloy it also counts how the atoms share the space.", "Our own script averages the atoms' charges, and gives any maximum of the density on a bond between two like atoms of a non-metal or metalloid to those atoms.", "Electrons between the atoms, as in an electride, count as an atom's unless the density has a maximum there.", "The values leave out spin–orbit coupling."], "values": {"mean_charges_e": {"Pd": -0.12, "Te": 0.47}, "mean_basin_volumes_Å3": {"Pd": 17.1, "Te": 17.4}}, "structure": {"cell": {"a": 5.439, "c": 5.803}, "sites": [["Pd", "8e", 0.1098, 0.2716, 0.3533], ["Te", "2a", 0, 0, 0]], "relaxed_in": "r²SCAN", "starting_structure": "a calculated one from the Alexandria database"}, "ground_state": {"method": "r²SCAN", "program": "our DFT code", "energy_above_hull_meV_per_atom": 40, "magnetic_order": "none"}, "run_times": {"this_property": ["Our DFT code, r²SCAN single point with Bader charges (10 atoms, 500 k-points): 45 s on 4 vCPUs (AMD EPYC)."]}}